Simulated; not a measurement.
{"formula": "InSn5", "space_group": "P-1", "property": "orbital make-up of the electronic states", "method": {"name": "r²SCAN, with Löwdin's projections of the states", "program": "our DFT code", "known_error": "In our tests on 61 crystals, our DFT code and VASP agreed within 0.05 eV on a centre and 1 point on a share nine times in ten, but another choice of orbitals often changes a share by 10 to 60% of itself, and typically moves a centre by 0.1 eV, or by 0.3 for an early metal's d and 0.7 for a metal's p."}, "notes": ["Our DFT code projects the states on free atoms' orbitals, made orthogonal by Löwdin's method, and our own script averages over energy, so counts and shares are approximate.", "A shell's centre is the mean energy of the middle 80% of its filled states, over all its element's atoms, and its marks are the means around their 10% and 90% points. Its count includes its share of the bonds, so a formally empty shell has one too.", "Energies are from the Fermi level, and states are counted down to −17 eV. A shell may have gaps between its marks, so its centre is a mean and needn't be a level. Weight in a distant band can pull a mark far out, and the centre too.", "Densities of states are of both spins, and are converged to about 5%, except beside narrow peaks and in dips. Those at the Fermi level are averaged over about 0.1 eV, so beside a steep edge they take in its tail.", "The rest of the states lies in shells that aren't named, such as most elements' outer s, or in no orbital, as between the atoms.", "These states are calculated without spin–orbit coupling, which would split In 5p and Sn 5p.", "The remaining notes are on the crystal's structure and ground state.", "r²SCAN puts grey tin, the reference for Sn, about 0.1 eV per atom too far below white tin, the metal (against the real difference in Mehl et al., arXiv:2010.07168). So a metal's formation energy can be about 0.1 eV too high for each Sn atom, as our fit to measured intermetallics also finds, with a wide scatter. That changes its energy above the hull only where elemental Sn is a competing phase."], "caution": "The crystal's structure or ground state is in some doubt; see the notes after the results.", "structure": {"cell": {"a": 3.232, "b": 8.227, "c": 6.868, "alpha": 111.54, "beta": 103.93, "gamma": 90.57}, "sites": [["In", "1d", 0.5, 0, 0], ["Sn", "1c", 0, 0.5, 0], ["Sn", "2i", 0.3342, 0.166, 0.6676], ["Sn", "2i", 0.8282, 0.6674, 0.6633]], "relaxed_in": "r²SCAN", "starting_structure": "a calculated one from the Alexandria database"}, "values": {"filled_shells": {"In 5s": {"electrons_per_atom": 1.3, "centre_eV": -4.99, "lower_mark_eV": -8.7, "upper_mark_eV": -1.5}, "In 5p": {"electrons_per_atom": 1.8, "centre_eV": -3.72, "lower_mark_eV": -9.0, "upper_mark_eV": -0.5}, "Sn 5s": {"electrons_per_atom": 1.5, "centre_eV": -6.84, "lower_mark_eV": -10.0, "upper_mark_eV": -2.3}, "Sn 5p": {"electrons_per_atom": 2.4, "centre_eV": -3.14, "lower_mark_eV": -8.2, "upper_mark_eV": -0.6}}, "states_at_the_fermi_level_per_eV_per_atom": 0.44, "mean_states_per_eV_per_atom_in_ranges_from_the_fermi_level": {"−1.5 to 0 eV": 0.5, "−0.3 to 0 eV": 0.47, "0 to 0.3 eV": 0.45, "0 to 1.5 eV": 0.46}, "shares_at_the_fermi_level_percent": {"Sn 5p": 70, "Sn 5s": 14, "In 5p": 11, "In 5s": 3, "the rest": 3}, "states_at_the_fermi_level_per_eV_per_atom_of_its_element": {"In 5s": 0.084, "In 5p": 0.29, "Sn 5s": 0.072, "Sn 5p": 0.37}}, "ground_state": {"method": "r²SCAN", "program": "our DFT code", "energy_above_hull_meV_per_atom": 104, "magnetic_order": "none"}, "notes_on_the_results": {"notes": ["Within 1.5 eV of the Fermi level the density of states, per eV and atom and averaged over about 0.1 eV, is highest (0.60) at the lower end of that range. Within 1.5 eV of the Fermi level it is lowest (0.43) at +0.40 eV.", "The remaining notes are on the crystal's structure and ground state.", "The crystal's relaxation moved far from the starting structure."]}, "run_times": {"this_property": ["Our DFT code, r²SCAN single point with density of states (6 atoms, 330 k-points, 2,079-point k-mesh for the density of states): 37 s on 16 vCPUs (AMD EPYC)."]}}